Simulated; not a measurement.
{"formula": "Cs2Cu(CO3)2", "space_group": "C2/m", "property": "relaxed structure and formation energy", "method": {"name": "r²SCAN", "program": "dft", "known_error": "On oxides and halides in our tests, it missed measured formation enthalpies by 0.07 eV per atom and volumes by 1% on average. Its competing phases and elements may have used any of our builds. Put on one zero, their energies agreed within 0.13 meV per atom in nine of ten, but about one magnetic run in fifty ended in another state."}, "notes": ["A learned potential took the relaxation's first steps, and DFT finished it. No distortion of lower symmetry was looked for, except any that an order of spins or orbitals brings, so the crystal may be unstable against one.", "The hull is built from a list of measured and predicted phases of these elements, in the same method. Most of those were relaxed by a learned potential and then loosely by DFT, which in a few left the potential's cell as it was.", "In our tests the cohesive energies of 22 transition metals missed by 0.4 eV per atom on average, and a compound carries its elements' errors in proportion.", "A label such as O1 counts that element's sites, in the structure's order.", "The formation energy is relative to bcc Cs, fcc Cu, graphite and O₂ molecules.", "Its gap is called direct or indirect in the zone of the magnetic cell, which is twice as large as the crystal's primitive cell and folds its bands.", "r²SCAN can choose the wrong magnetic order, or give one to a crystal that really has none."], "caution": "Some of these results are doubtful; see the notes after them.", "values": {"formation_energy_eV_per_atom": -1.587, "energy_above_hull_meV_per_atom": 7, "cohesive_energy_eV_per_atom": 5.0, "band_gap_eV": 1.63, "gap_is_direct": true, "least_direct_gap_eV": 1.63, "density_g_per_cm3": 3.89, "volume_Å3_per_atom": 17.44, "magnetic_order": "antiferromagnetic", "kind_of_order_is_decided_in_this_method": true, "net_moment_μB_per_formula_unit": 0.0, "dimensions_of_bonding": 3, "is_polar": false, "nearest_neighbours_Å": {"C–O": 1.25, "Cu–O": 1.94, "Cs–O": 3.02}, "neighbours": {"Cs": "7 O at 3.02 to 3.19 Å [2 more O at 3.67 Å]", "Cu": "4 O at 1.94 Å [CuO₄ square]", "C": "3 O (1 at 1.25 and 2 at 1.31 Å)", "O1": "1 C at 1.25 Å and 3 Cs (1 at 3.02 and 2 at 3.05 Å)", "O2": "1 C at 1.31 Å, 1 Cu at 1.94 Å (C–O–Cu 119°) and 2 Cs at 3.16 and 3.19 Å"}, "shortest_distances_of_other_pairs_Å": {"Cs–Cu": 3.89}, "lowest_mixture_of_other_formulas": [{"formula": "Cs2C2O5", "space_group": "P2_1", "share_of_atoms": 0.818, "formation_energy_eV_per_atom": -1.755, "structure_is_from": "our own calculations"}, {"formula": "CuO", "space_group": "C2/c", "share_of_atoms": 0.182, "formation_energy_eV_per_atom": -0.771, "structure_is_from": "the Materials Project"}], "energy_above_that_mixture_meV_per_atom": -11}, "structure": {"cell": {"a": 12.631, "b": 4.926, "c": 6.978, "beta": 117.9}, "sites": [["Cs", "4i", 0.187, 0, 0.6874], ["Cu", "2a", 0, 0, 0], ["C", "4i", 0.4964, 0, 0.196], ["O", "4i", 0.3876, 0, 0.1471], ["O", "8j", 0.0575, 0.2751, 0.2258]], "relaxed_in": "r²SCAN", "before_relaxation": {"source": "a calculated one from the Alexandria database", "space_group": "C2/m", "cell": {"a": 12.972, "b": 4.981, "c": 7.112, "beta": 119.32}, "sites": [["Cs", "4i", 0.1884, 0, 0.692], ["Cu", "2a", 0, 0, 0], ["C", "4i", 0.4995, 0, 0.1995], ["O", "4i", 0.3923, 0, 0.1548], ["O", "8j", 0.0606, 0.2766, 0.2277]]}}, "notes_on_the_results": {"notes": ["Through its 4 O, Cu shares corners with 4 C. Through its 3 O, C shares corners with 2 Cu. That count leaves out Cs.", "The crystal lies 7 meV per atom above another structure of this formula, one built by analogy with a form of K₂CuC₂O₆, in space group Fdd2. That structure has a formation energy of −1.594 eV per atom and 17.4 Å³ per atom, and is listed with 22 atoms in its primitive cell. On its own mesh of k-points, that structure's gap is 1.5 eV in r²SCAN (a full calculation may find another magnetic order, and a gap that differs by about 1 eV).", "Without a U, the gap in r²SCAN of a compound with moments on an open d shell can be several times too narrow."]}, "run_times": {"relaxation_and_ground_state": ["The learned potential PET-MAD, first guess at the structure, which DFT may not use (11 atoms): 10 s on 4 vCPUs (AMD EPYC).", "r²SCAN single point, 4 runs (11 atoms): from 14 s (48 k-points, spin-polarised) to 28 s (120 k-points, spin-polarised, light settings) on 4 vCPUs (Intel Xeon), summing to 77 s.", "r²SCAN single point, 8 runs (spin-polarised): from 10 s (11 atoms, 256 k-points) to 33 s (22 atoms, 120 k-points) on 16 vCPUs (Intel Xeon), summing to 2.1 min.", "r²SCAN relaxation, 2 runs (spin-polarised): 9 s (11 atoms, 120 k-points, 7 steps) and 22 s (22 atoms, 36 k-points, 5 steps) on 16 vCPUs (Intel Xeon).", "r²SCAN single point with band energies, 2 runs (22 atoms, 120 k-points, spin-polarised): 41 s (bands at 32 k-points) and 64 s (bands at 106 k-points) on 16 vCPUs (Intel Xeon).", "Together these used 76 vCPU-minutes."]}}